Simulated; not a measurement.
{"material": "amorphous SiO₂/largely crystalline HfO₂ with an oxide layer of 75% Mo and 25% La", "family": "dipole layers between amorphous silica and largely crystalline hafnia", "design": {"dopant": "Mo", "codopant": "La", "share": 25}, "added_cations_1e14_per_cm2": {"La": 1.81, "Mo": 5.44}, "method": "Learned potentials made this structure. NEP89 quenched the two films, and PET-MAD relaxed them, and then, with every mass set to 25 u, melted the middle of the stack at 5000 K, held it at 3200 K for 4.5 ps, cooled it to 1400 K in 9 ps and then to 100 K, and relaxed it. r²SCAN at 500 eV (PAW, Γ point, dipole correction) then relaxed it for up to 12 steps, towards 0.12 eV/Å. Atoms tagged 0 stayed where the potentials put them, and those tagged 2 moved as one body. The undoped stacks' and crystalline oxides' values were calculated beforehand in the DFT code, with the same PAW files. A threshold shift is the vacuum step of a blank, which is the same stack with a layer of HfO₂, less this stack's.", "check_against_measurements": "This method missed its check: for six elements, differences between mean shifts were 0.32 V off, where 0.25 was allowed and predicting no change gives 0.44. That supports a large change's direction, and not its size. The other quantities are unchecked. No measured shift was compared for Mo.", "limits": "There is no silicon channel, gate metal or fixed charge, and the layer was put at the interface by hand. The potentials have no explicit long-range electrostatics. PET-MAD's energies favour large dipoles more than r²SCAN's do, so it probably exaggerates differences between layers. The slab's free faces can set its gap. The melt's height is fixed by an assumed volume for each oxide, which the added thickness mostly repeats.", "note": "This is one small glass. Its step scatters from glass to glass by 0.6 to 1.2 V, depending on the layer, so only the mean of many is a prediction. A state's shares are as the DFT code divides it among the atoms, and another division would give other shares.", "zero_of_the_shifts": "The blank only adds HfO₂ to HfO₂, which should shift nothing, yet its vacuum step lies 0.26 ± 0.05 V from that of the stack with no layer, for an unknown cause. So the zero of these shifts is unsure by about that much, and those from the blank were mostly more negative than the measured ones.", "threshold_shift_of_all_cells_V": {"mean": -0.326, "standard_error": 0.084, "cells": 125, "mean_from_the_stack_with_no_layer": -0.053}, "r2SCAN": {"vacuum_step_hafnia_less_silica_eV": -1.361, "slab_gap_eV": 2.048, "highest_filled_state_shares": {"Si": 0.0, "O": 0.95, "Hf": 0.05, "Mo": 0.0, "La": 0.0}, "lowest_empty_state_shares": {"Si": 0.01, "O": 0.39, "Hf": 0.01, "Mo": 0.59, "La": 0.0}, "threshold_shift_V": -0.572, "largest_force_left_eV_per_angstrom": 0.111, "dopants": {"La": {"effective_coordination_number": 5.53, "oxygen_bond_angstrom": 2.409, "share_of_its_oxygens_on_Si": 0.15, "share_of_its_oxygens_on_Hf": 0.23}, "Mo": {"effective_coordination_number": 3.97, "oxygen_bond_angstrom": 1.78, "share_of_its_oxygens_on_Si": 0.09, "share_of_its_oxygens_on_Hf": 0.32}}, "Si_O_Si_bridges": 46, "oxygens_on_one_Si": 4, "O_O_bonds": 0}, "structure_from_the_learned_potentials": {"cell_angstrom": [10.5, 10.5, 31.0], "elements": "Si O O O O Si Si O O O Si O Si O O Si Si O Si Si O O O O O O O Si O O Si O O O O O O O Si O Si Si O O Si O Si O O O O Si O O O O Si O O O Si O O Si O O Si O O Si Si Si O Hf Hf O O O O O O O O Hf O Hf O O O O O Hf O Hf O Hf O O O O O Hf Hf O O Hf Hf O O O O O Hf Hf O O O O Hf Hf O O O O Hf Hf O O O O Hf Hf O O Hf Hf O Hf Hf O O O Hf O O O O Mo O Mo O Mo O Mo O O O O O O O Mo O O O Mo O La O La O O O", "tags": "00000101101101110010101010110010110000110110010101101101111000011010010022122212111111222121212112212111221211122211112212211211122222211221221111111111111111111111111111111", "positions_angstrom": [[2.89, 8.423, 6.07], [7.888, 6.806, 6.419], [8.286, 2.009, 7.397], [9.665, 8.575, 5.922], [4.387, 8.602, 5.495], [9.089, 1.423, 13.003], [6.776, 9.222, 8.952], [4.229, 3.647, 9.895], [9.571, 0.688, 14.308], [8.072, 8.752, 8.088], [8.753, 8.588, 11.563], [0.393, 5.73, 10.458], [1.938, 3.24, 7.138], [6.636, 10.358, 10.057], [8.022, 5.4, 13.65], [9.307, 5.831, 10.158], [1.843, 8.073, 8.612], [3.144, 2.26, 6.658], [6.403, 5.575, 13.598], [1.388, 6.0, 6.612], [5.852, 2.128, 10.915], [4.971, 0.527, 5.905], [2.142, 6.572, 12.248], [1.742, 9.541, 5.713], [8.65, 4.714, 11.158], [8.966, 5.626, 8.607], [8.87, 7.288, 10.614], [9.019, 4.516, 12.735], [0.643, 9.047, 8.07], [0.4, 2.81, 6.833], [9.635, 0.87, 10.307], [2.182, 4.626, 6.375], [4.394, 7.887, 11.521], [8.849, 3.007, 13.225], [7.006, 9.18, 5.66], [5.868, 2.868, 6.35], [1.496, 6.551, 8.144], [10.315, 5.756, 6.315], [3.049, 7.149, 11.004], [6.308, 7.833, 9.768], [8.16, 8.385, 6.494], [7.073, 1.103, 10.986], [1.916, 2.151, 17.806], [10.125, 0.452, 6.443], [8.85, 5.644, 6.983], [10.246, 1.252, 11.783], [0.329, 9.528, 6.533], [2.146, 8.24, 10.179], [4.987, 1.571, 8.409], [8.302, 1.789, 10.2], [3.228, 5.889, 9.98], [9.874, 1.693, 7.414], [7.164, 8.498, 12.072], [1.852, 0.984, 15.122], [2.157, 7.042, 5.635], [6.055, 6.085, 12.085], [6.005, 7.578, 11.348], [2.038, 4.047, 11.358], [9.741, 8.578, 12.801], [5.635, 9.435, 7.825], [4.702, 1.822, 6.816], [6.578, 3.609, 8.711], [3.113, 8.473, 7.688], [1.154, 5.331, 11.84], [0.068, 4.993, 12.985], [1.97, 3.516, 8.722], [2.792, 4.295, 9.926], [10.328, 1.296, 8.899], [8.047, 4.34, 6.519], [5.434, 2.734, 9.473], [7.188, 3.207, 7.241], [5.518, 9.542, 6.212], [3.522, 2.144, 23.677], [0.022, 0.674, 25.07], [1.879, 7.501, 20.146], [7.018, 2.143, 23.682], [5.267, 4.631, 25.447], [5.273, 7.072, 25.498], [5.298, 0.907, 21.613], [5.274, 9.88, 25.443], [3.504, 8.886, 19.866], [8.378, 6.693, 16.284], [8.734, 8.789, 21.661], [3.53, 10.248, 21.321], [6.991, 1.21, 19.69], [0.106, 4.883, 21.397], [0.019, 4.671, 23.49], [0.016, 7.395, 23.685], [0.027, 9.922, 23.486], [0.101, 3.42, 19.936], [1.774, 9.878, 25.441], [5.212, 7.593, 20.2], [3.519, 4.672, 23.492], [3.55, 4.977, 21.392], [0.02, 2.146, 23.684], [7.035, 5.071, 21.425], [1.743, 8.822, 21.815], [3.52, 7.392, 23.687], [8.768, 4.631, 25.446], [8.851, 6.01, 21.653], [7.024, 7.391, 23.679], [1.94, 2.382, 19.97], [8.926, 7.409, 20.12], [0.157, 8.91, 19.786], [1.774, 1.819, 25.494], [3.523, 0.673, 25.068], [5.289, 2.431, 20.147], [8.766, 7.075, 25.505], [6.434, 9.239, 19.694], [8.772, 0.851, 21.5], [8.798, 3.519, 21.82], [3.526, 9.917, 23.487], [7.02, 5.925, 25.074], [8.768, 3.261, 23.972], [5.25, 3.569, 21.83], [3.576, 6.375, 19.831], [5.256, 6.109, 21.687], [7.02, 6.677, 20.055], [7.019, 0.676, 25.073], [8.77, 8.511, 23.97], [3.677, 1.142, 19.756], [1.768, 4.627, 25.446], [8.774, 9.884, 25.438], [5.243, 8.818, 21.859], [8.724, 2.413, 20.112], [1.769, 8.508, 23.97], [5.818, 7.62, 17.537], [1.695, 0.855, 21.323], [3.555, 3.641, 19.834], [5.268, 1.824, 25.5], [5.269, 3.263, 23.972], [5.273, 8.509, 23.971], [1.764, 7.07, 25.5], [7.021, 9.921, 23.489], [0.015, 5.923, 25.075], [6.952, 10.269, 21.344], [1.849, 3.526, 21.791], [1.771, 3.261, 23.97], [3.517, 5.923, 25.077], [1.839, 6.08, 21.667], [8.768, 1.824, 25.499], [7.021, 4.669, 23.491], [0.008, 10.196, 21.366], [3.895, 2.832, 15.612], [7.642, 0.802, 12.469], [8.691, 5.608, 18.627], [7.022, 3.702, 19.944], [2.857, 1.546, 16.408], [7.138, 9.209, 15.776], [9.802, 9.979, 18.132], [7.101, 4.447, 16.429], [6.854, 7.531, 16.11], [3.908, 0.226, 16.85], [8.781, 4.649, 17.238], [10.474, 4.942, 16.532], [6.002, 6.8, 14.638], [5.711, 4.247, 14.252], [8.688, 8.542, 18.304], [6.55, 1.743, 15.374], [8.875, 3.06, 17.926], [2.87, 5.363, 16.259], [5.786, 3.142, 15.914], [0.485, 9.706, 16.897], [8.584, 0.482, 17.4], [5.538, 2.612, 17.643], [1.435, 6.214, 16.526], [0.141, 6.359, 19.949], [0.485, 9.504, 14.352], [1.184, 7.316, 15.201], [6.235, 10.435, 17.724], [1.629, 7.186, 17.983], [10.238, 0.845, 19.44], [9.192, 9.803, 10.506]]}, "structure_after_r2SCAN": {"cell_angstrom": [10.5, 10.5, 31.0], "elements": "Si O O O O Si Si O O O Si O Si O O Si Si O Si Si O O O O O O O Si O O Si O O O O O O O Si O Si Si O O Si O Si O O O O Si O O O O Si O O O Si O O Si O O Si O O Si Si Si O Hf Hf O O O O O O O O Hf O Hf O O O O O Hf O Hf O Hf O O O O O Hf Hf O O Hf Hf O O O O O Hf Hf O O O O Hf Hf O O O O Hf Hf O O O O Hf Hf O O Hf Hf O Hf Hf O O O Hf O O O O Mo O Mo O Mo O Mo O O O O O O O Mo O O O Mo O La O La O O O", "tags": "00000101101101110010101010110010110000110110010101101101111000011010010022122212111111222121212112212111221211122211112212211211122222211221221111111111111111111111111111111", "positions_angstrom": [[2.89, 8.423, 6.07], [7.888, 6.806, 6.419], [8.286, 2.009, 7.397], [9.665, 8.575, 5.922], [4.387, 8.602, 5.495], [9.081, 1.496, 13.002], [6.776, 9.222, 8.952], [4.248, 3.658, 9.868], [9.647, 0.806, 14.298], [8.072, 8.752, 8.088], [8.803, 8.621, 11.572], [0.432, 5.771, 10.448], [1.938, 3.24, 7.138], [6.645, 10.355, 10.064], [8.16, 5.574, 13.556], [9.343, 5.858, 10.144], [1.843, 8.073, 8.612], [3.144, 2.26, 6.658], [6.548, 5.773, 13.527], [1.388, 6.0, 6.612], [5.844, 2.119, 10.914], [4.971, 0.527, 5.905], [2.207, 6.561, 12.222], [1.742, 9.541, 5.713], [8.714, 4.71, 11.118], [8.966, 5.626, 8.607], [8.901, 7.304, 10.639], [9.078, 4.563, 12.694], [0.643, 9.047, 8.07], [0.4, 2.81, 6.833], [9.635, 0.889, 10.305], [2.182, 4.626, 6.375], [4.426, 7.917, 11.502], [8.81, 3.077, 13.21], [7.006, 9.18, 5.66], [5.868, 2.868, 6.35], [1.496, 6.551, 8.144], [10.315, 5.756, 6.315], [3.095, 7.151, 10.98], [6.322, 7.832, 9.737], [8.16, 8.385, 6.494], [7.074, 1.108, 10.989], [2.199, 2.4, 17.587], [10.125, 0.452, 6.443], [8.85, 5.644, 6.983], [10.242, 1.295, 11.78], [0.329, 9.528, 6.533], [2.174, 8.243, 10.173], [4.987, 1.571, 8.409], [8.296, 1.797, 10.2], [3.27, 5.9, 9.947], [9.874, 1.693, 7.414], [7.196, 8.551, 12.043], [2.192, 1.223, 14.861], [2.157, 7.042, 5.635], [6.136, 6.136, 12.0], [6.044, 7.629, 11.314], [2.071, 4.052, 11.327], [9.794, 8.671, 12.804], [5.635, 9.435, 7.825], [4.702, 1.822, 6.816], [6.578, 3.609, 8.711], [3.113, 8.473, 7.688], [1.204, 5.338, 11.814], [0.138, 4.971, 12.961], [1.97, 3.516, 8.722], [2.817, 4.304, 9.898], [10.328, 1.296, 8.899], [8.047, 4.34, 6.519], [5.442, 2.729, 9.469], [7.188, 3.207, 7.241], [5.518, 9.542, 6.212], [3.928, 2.638, 23.406], [0.427, 1.168, 24.799], [2.274, 7.957, 19.881], [7.423, 2.638, 23.411], [5.672, 5.125, 25.176], [5.678, 7.567, 25.227], [5.708, 1.376, 21.352], [5.679, 10.375, 25.172], [3.896, 9.341, 19.604], [8.619, 7.051, 16.033], [9.135, 9.262, 21.386], [3.929, 10.704, 21.055], [7.412, 1.649, 19.432], [0.509, 5.337, 21.121], [0.424, 5.166, 23.219], [0.422, 7.889, 23.414], [0.432, 10.417, 23.215], [0.505, 3.849, 19.674], [2.18, 10.372, 25.17], [5.607, 8.042, 19.933], [3.925, 5.167, 23.221], [3.948, 5.441, 21.118], [0.425, 2.641, 23.413], [7.434, 5.539, 21.154], [2.141, 9.297, 21.542], [3.926, 7.887, 23.416], [9.173, 5.126, 25.175], [9.261, 6.484, 21.383], [7.43, 7.885, 23.408], [2.353, 2.831, 19.704], [9.34, 7.857, 19.856], [0.543, 9.34, 19.509], [2.18, 2.314, 25.223], [3.928, 1.168, 24.798], [5.692, 2.881, 19.883], [9.171, 7.57, 25.234], [6.813, 9.697, 19.442], [9.18, 1.333, 21.271], [9.204, 4.004, 21.548], [3.932, 10.412, 23.216], [7.426, 6.419, 24.803], [9.174, 3.756, 23.701], [5.655, 4.057, 21.554], [3.969, 6.826, 19.557], [5.649, 6.583, 21.421], [7.424, 7.139, 19.8], [7.424, 1.17, 24.802], [9.175, 9.005, 23.699], [4.079, 1.59, 19.51], [2.173, 5.122, 25.175], [9.179, 10.378, 25.167], [5.641, 9.292, 21.59], [9.124, 2.865, 19.859], [2.175, 9.003, 23.699], [6.129, 7.976, 17.379], [2.072, 1.312, 21.03], [3.95, 4.095, 19.558], [5.673, 2.319, 25.229], [5.674, 3.758, 23.701], [5.678, 9.004, 23.7], [2.169, 7.564, 25.229], [7.426, 10.415, 23.218], [0.421, 6.418, 24.804], [7.36, 10.738, 21.082], [2.257, 4.0, 21.523], [2.176, 3.756, 23.699], [3.922, 6.417, 24.806], [2.236, 6.553, 21.401], [9.173, 2.318, 25.228], [7.427, 5.163, 23.22], [0.394, 10.644, 21.09], [4.17, 3.118, 15.53], [7.654, 0.837, 12.476], [9.073, 6.027, 18.389], [7.432, 4.155, 19.681], [3.143, 1.782, 16.198], [7.327, 9.527, 15.505], [10.141, 10.424, 17.846], [7.405, 4.751, 16.263], [7.073, 7.863, 15.898], [4.248, 0.514, 16.651], [9.14, 5.088, 16.989], [10.831, 5.434, 16.282], [6.167, 7.047, 14.502], [5.858, 4.469, 14.179], [9.026, 8.997, 18.05], [6.816, 2.046, 15.291], [9.3, 3.504, 17.668], [3.264, 5.745, 16.063], [6.071, 3.461, 15.833], [0.836, 10.098, 16.627], [8.94, 0.917, 17.076], [5.85, 2.974, 17.571], [1.843, 6.635, 16.277], [0.547, 6.787, 19.659], [0.743, 9.812, 14.084], [1.668, 7.735, 14.934], [6.61, 10.843, 17.483], [2.029, 7.622, 17.716], [10.554, 1.25, 19.164], [9.219, 9.823, 10.495]]}, "run_times": ["melt and quench of 2 cells with the learned potential PET-MAD, 64 runs (173 atoms): 2,351 to 5,609 s each on 4 vCPUs (AMD EPYC, Intel Xeon).", "r²SCAN relaxation, 127 runs (173 atoms): 161 to 933 s each on 16 vCPUs (AMD EPYC, Intel Xeon).", "HSE06 single point, 4 runs (173 atoms): 524 to 1,061 s each on 16 vCPUs (AMD EPYC, Intel Xeon)."]}